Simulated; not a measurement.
{"formula": "CaF2", "space_group": "Fm-3m", "property": "relaxed structure and ground state", "method": {"name": "SCAN", "program": "VASP 6.6.1", "in_general": "The crystal is relaxed with density functional theory in VASP, a plane-wave PAW code, using SCAN, a meta-GGA functional, with spin. DFT starts from a learned potential's guess (PET-MAD or PET-OMat) where that lies near the starting structure, and from the starting structure too where the guess goes far. A few collinear magnetic orders are tried wherever a moment survives, and the relaxation keeps the starting symmetry unless such an order lowers it. All this is at 0 K, for perfectly ordered crystals, without zero-point energy, spin–orbit coupling, a Hubbard U or long-range dispersion forces. VASP gives the energies, forces and stresses, and our own optimiser moves the atoms and the cell, with the stress corrected for the finite cutoff."}, "values": {"volume_Å3_per_atom": 13.23, "density_g_per_cm3": 3.27, "formation_energy_eV_per_atom": -4.27, "band_gap_eV": 8.0, "least_direct_gap_eV": 8.27, "magnetic_order": "none"}, "structure": {"cell": {"a": 5.415}, "sites": [["Ca", "4a", 0, 0, 0], ["F", "8c", 0.25, 0.25, 0.25]], "relaxed_in": "SCAN", "starting_structure": "a measured one from the Crystallography Open Database", "before_relaxation": {"space_group": "Fm-3m", "cell": {"a": 5.463}, "sites": [["Ca", "4a", 0, 0, 0], ["F", "8c", 0.25, 0.25, 0.25]]}}, "measured": ["Measured at 298 K: a = 5.463 Å (Schreyer et al., Journal of Applied Crystallography, 2014; COD 2300449). The relaxed volume is 2.6% smaller."], "notes_on_the_results": {"notes": ["Relaxed CaF₂: space group Fm-3m, 3 atoms in the primitive cell, 13.23 Å³ per atom, 3.27 g/cm³", "Neighbours: Ca has 8 F at 2.34 Å [CaF₈ cube]. F has 4 Ca at 2.34 Å. The shortest Ca–Ca distance is 3.83 Å.", "Formation energy: −4.270 eV per atom, from fcc Ca (space group Fm-3m) and F₂ molecules.", "Magnetism: no moments survive from a start with parallel spins.", "Band gap (SCAN): 8.00 eV, indirect, from X to Γ. The least direct gap is 8.27 eV, at Γ."]}, "run_times": {"this_calculation": ["VASP, SCAN single point, 2 runs (3 atoms): 22 s (8×8×8 k-mesh) and 28 s (5×5×5 k-mesh, spin-polarised, light settings) on 4 vCPUs (AMD EPYC).", "The learned potential PET-OMat, finite-difference Hessian to precondition DFT's relaxation (3 atoms): 9 s on 4 vCPUs (AMD EPYC).", "VASP, SCAN relaxation (3 atoms, 5×5×5 k-mesh, 2 steps): 32 s on 4 vCPUs (AMD EPYC).", "VASP, SCAN single point with band energies (3 atoms, 6×6×6 k-mesh, bands at 80 k-points): 61 s on 4 vCPUs (AMD EPYC).", "Together these used 10 vCPU-minutes."]}}